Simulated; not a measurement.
{"formula": "CdIn4P4Se", "space_group": "R3m", "property": "point defect", "of": {"defect": "Y on Cd's site"}, "method": {"name": "HSE06 supercell at one k-point, with the atoms held where r²SCAN+rVV10 left them after a search in PBEsol, and corrected for its size", "program": "VASP 6.6.1, with our DFT code for the band gap and the permittivities, and pydefect 0.10.1 for the correction"}, "notes": ["Charges from +1 to −1 were calculated, in a supercell of 70 atoms whose images lie 11.1 Å apart. There, at one mean-value k-point, away from Γ, VASP relaxed eleven defect structures with PBEsol, and then, with r²SCAN+rVV10, the best at each charge that the defect held. A relaxation stops, often at its first step in the second functional, once it is predicted to gain under 4 meV more in the first or 8 meV in the second, and that gain is counted. One that runs out of steps may have up to 50 meV left. The size correction (after Kumagai and Oba) uses a static permittivity of 12.1 to 12.2 by axis.", "Only the nearest neighbours are listed, so longer bonds may be left out.", "A shallow level's depth isn't the hybrid's own, since the model takes its mass and permittivity from the study in r²SCAN."], "caution": "Some of these results are doubtful; see the notes after them.", "values": {"host_band_gap_eV": 1.25, "stable_charges": [1, 0], "transition_levels": [{"charges": "+1/0", "above_valence_band_eV": 1.25, "below_conduction_band_eV": 0.0, "kind": "shallow donor"}]}, "structure": {"cell": {"a": 4.178, "c": 51.618}, "sites": [["Cd", "3a", 0, 0, 0], ["In", "3a", 0, 0, 0.1957], ["In", "3a", 0, 0, 0.3977], ["In", "3a", 0, 0, 0.5945], ["In", "3a", 0, 0, 0.7967], ["P", "3a", 0, 0, 0.0484], ["P", "3a", 0, 0, 0.2455], ["P", "3a", 0, 0, 0.4475], ["P", "3a", 0, 0, 0.8464], ["Se", "3a", 0, 0, 0.645]], "relaxed_in": "r²SCAN+rVV10", "starting_structure": "a calculated one, made by putting other elements into a structure from the Materials Project or the Crystallography Open Database and relaxing it with the learned potential PET-OMat"}, "ground_state": {"method": "r²SCAN+rVV10", "program": "our DFT code", "energy_above_hull_meV_per_atom": 11, "magnetic_order": "none"}, "notes_on_the_results": {"notes": ["VASP then ran HSE06 on two of the defect's structures and on the perfect cell, with the atoms held. Those are the states that were stable in r²SCAN or might become so, and the hybrid hasn't tested any other charge. The valence-band top is the perfect cell's highest level, moved by r²SCAN's step from its k-point to the true top, and the gap of 1.2 eV is HSE06's by our DFT code.", "As the Fermi level rises through the gap, the defect's charge goes from +1 to 0. (+1/0) is shallow: no deeper state of its electron was found, and a hydrogen-like model with a calculated band mass of 0.098 free-electron masses binds it by under 0.01 eV. No negative state was found to be stable in the gap.", "Counting from the valence-band top, the study from r²SCAN+rVV10's energies, in the same gap, has (+1/0) shallow, under 0.01 eV from the conduction-band bottom by a hydrogen-like model.", "At a charge of +1, it has 1 P at 2.67 Å and 3 Se at 2.72 Å, where Cd had 1 P at 2.50 Å and 3 Se at 2.66 Å.", "In HSE06 some of the charge is in a band at a charge of 0, so that state is left out.", "At a charge of −1 the extra electrons spread widely from each of the search's usual starting structures that settled in PBEsol, whose conduction band lies too low. So four distorted starting structures were relaxed again at a k-point where that band lies 0.33 eV higher. The lowest structure that kept those electrons localised was relaxed in r²SCAN+rVV10 at the usual k-point, and kept them there too.", "These further numbers aren't settled. A state at a charge of 0 isn't counted, since some of the charge is in a band. If it is counted, then by HSE06's own states, at +1 and 0, (+1/0) lies 0.85 eV inside the conduction band. The energy of so spread an electron depends on the cell. At its one k-point, the perfect crystal's lowest empty level lies 1.09 eV above the conduction-band bottom, and the electron gains up to 0.07 eV by exchange with itself.", "The remaining notes are on the crystal's structure and ground state.", "At its size, the gap in r²SCAN+rVV10 is typically 20 to 40% too narrow, by our tests, and can be under half the real one."], "on_the_method": {"known_error": "Twenty donors' levels were 0.13 eV from measured ones on average, but the eight deeper than 0.1 eV were 0.3 off and the worst 1.2."}}, "run_times": {"this_property": ["Our DFT code, r²SCAN single point, 2 runs (10 atoms): 10 s (49 k-points) and 15 s (196 k-points) on 4 vCPUs.", "Our DFT code, r²SCAN single point with band energies, 2 runs (10 atoms, 121 k-points): 14 s (bands at 3 k-points) and 24 s (bands at 72 k-points) on 4 vCPUs (AMD EPYC).", "Our DFT code, HSE06 single point with band energies (10 atoms, 100 k-points, bands at 1 k-point): 2.1 min on 16 vCPUs (AMD EPYC).", "Our DFT code, r²SCAN single point with band energies (10 atoms, 100 k-points, bands at 4 k-points): 13 s on 4 vCPUs (AMD EPYC).", "Our DFT code, r²SCAN DFPT Γ-point phonons, permittivity and Born charges with their ground state (10 atoms, 121 k-points, 484-point k-mesh for the density and further k-points of its own for the field's response): 2.1 min on 16 vCPUs (AMD EPYC).", "pydefect, finite-size charge corrections, 13 runs: 2 to 3 s each on 4 vCPUs (AMD EPYC), summing to 32 s.", "Its runs, timed or not, include those on the perfect crystal, and the semilocal search for the defect's structures."]}}